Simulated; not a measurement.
{"property": "migration barrier of a dopant or an impurity", "host": "SiO2", "host_structure": "α-quartz", "guest": "C", "defect": "interstitial C", "charge": 0, "unpaired_electrons": 0, "choice_of_charge": "A rough first look in r²SCAN tried the charges +4, +2, 0 and −2. This one was taken as the lowest of those over part of the gap. It needn't be the stable one at a given Fermi level.", "definition": "The highest point of the lowest path that was found on which the guest can travel without end in at least one direction, counted from the defect's lowest form (a form is a relaxed local minimum), at a fixed charge and spin. As for diffusion in equilibrium, the path needn't pass through that form, though a guest that starts there has to get out of it first. The guest may take a host atom's site while that atom stays beside it (within 3.3 Å for the lowest form, unless the path has a lower one, and about 4.7 Å on the way, or 0.3 Å more in the larger cell). It leaves out the energy to form the defect, and any trapping at others.", "method": "Plane-wave PAW DFT in our DFT code, on the host's r²SCAN lattice, with the supercell fixed and all atoms free. Forms were relaxed from many starts and joined by climbing-image elastic bands, in r²SCAN at 420 eV, in 72 sites with one mean-value k-point. The search then went on from its low forms and hops in 243 sites with the Γ point. In all it took 199 relaxations and 130 bands in r²SCAN. r²SCAN's barrier is from single points on the deciding structures, at 520 eV with one mean-value k-point. HSE06's adds to each of those the change from r²SCAN to HSE06 in the 243-site cell, where both relaxed the forms and the bands. That change is first tried in 72 sites, but this defect distorts too much of so small a cell. HSE06 had no search of its own. The barrier has no spin polarisation. Single points at 420 eV, with the searches' k-points, then tested the lowest form and the highest saddle against r²SCAN's triplet and, if that lay under 2.5 eV above, against a start with opposite spins. Warnings about magnetism can come from those. There is no zero-point, thermal, spin–orbit or added dispersion term.", "known_errors": "Against measured barriers of interstitials, r²SCAN missed 13 in covalent semiconductors, mostly silicon, by 0.11 eV on average (at worst 0.75 too low); 5 of H, Li and He in TiO₂, SnO₂ and In₂O₃ by 0.42 eV on average (at worst 1.15 too low); and 10 loosely measured ones, most in nitrides, by 0.43 eV on average (at worst 1.15 too low). HSE06 did about as well. None was of a halogen or in HfO₂, ZrO₂ or Al₂O₃, and a measured barrier can include trapping or be along a harder direction. The search can miss a lower form or path. A second one, with other random starts and twice the effort, moved 3 of 97 barriers by over 0.1 eV. VASP, on the same structures, came within 0.02 eV of 18 r²SCAN barriers of closed-shell defects in hosts with a gap, on average, and 0.11 at worst.", "doubts": ["Some of these results are doubtful; see the notes after them."], "migration_barrier_eV": {"r2SCAN": 3.36, "HSE06": 3.41}, "r2SCAN_barrier_is_for_travel": "in all three dimensions", "directions": {"about": "These are r²SCAN's as relaxed, and those by extent count from form A. Directions and planes are in the conventional cell, and stand for their equivalents, which together may span more dimensions than one path does. All but the lowest had a lighter search, and so are upper bounds.", "r2SCAN_barriers_by_extent_of_travel_eV": {"in all three dimensions": 3.36}}, "path": {"about": "Structures and energies here are r²SCAN's as relaxed, before the final single points, and energies count from form A. A letter stands for all of a form's copies by symmetry, and a hop may be taken either way. Up to five of the lowest forms are listed, with those on the path. Other atoms than those named may lie well off their sites.", "forms": {"A": {"r2SCAN_energy_eV": 0.0, "is": "C on a site of O, with a displaced O atom 1.2 Å from it. Nearest to the guest are 1 O at 1.23 Å and 2 Si at 1.87 Å."}, "B": {"r2SCAN_energy_eV": 0.19, "is": "C 0.4 Å from a site of O, with a displaced O atom 1.2 Å from it. Nearest to the guest are 1 O at 1.24 Å and 2 Si at 1.87 to 1.88 Å."}, "C": {"r2SCAN_energy_eV": 0.73, "is": "C between the sites, with a displaced O atom 2.7 Å from it. Nearest to the guest are 1 O at 1.24 Å and 2 Si at 1.87 to 1.88 Å."}, "D": {"r2SCAN_energy_eV": 1.81, "is": "C 0.4 Å from a site of O, with a displaced O atom 1.3 Å from it. Nearest to the guest are 1 O at 1.32 Å and 1 Si at 1.87 Å."}, "E": {"r2SCAN_energy_eV": 1.85, "is": "C 0.9 Å from a site of O, with a displaced O atom 1.3 Å from it. Nearest to the guest are 1 O at 1.28 Å and 1 Si at 1.85 Å."}, "F": {"r2SCAN_energy_eV": 1.95, "is": "C 0.8 Å from a site of O. Nearest to the guest are 1 O at 1.31 Å and 1 Si at 1.85 Å."}}, "hops": [{"hop": 1, "between": ["A", "F"], "largest_moves": "O by 1.3 Å and C by 0.9 Å", "r2SCAN_energies_along_it_eV": [0.0, 0.17, 1.17, 1.96, 1.95]}, {"hop": 2, "between": ["F", "B"], "largest_moves": "C by 2.8 Å and O by 1.4 Å", "r2SCAN_energies_along_it_eV": [1.95, 2.0, 2.29, 2.93, 3.36, 2.71, 2.11, 2.01, 1.39, 0.43, 0.19], "is_the_highest": true}, {"hop": 3, "between": ["A", "B"], "largest_moves": "O by 2.1 Å and C by 0.6 Å", "r2SCAN_energies_along_it_eV": [0.0, 0.06, 0.2, 0.29, 0.23, 0.19]}], "a_sequence_of_hops_that_repeats": [1, 2, 3], "at_the_highest_saddle": "Nearest to the guest are 2 O at 1.62 to 1.73 Å and 1 Si at 1.98 Å.", "in_HSE06": "Its value is from another path than this one, which comes close in r²SCAN."}, "r2SCAN_as_relaxed_by_sites_in_the_supercell_eV": {"72": 3.07, "243": 3.36, "72, for the larger cell's form and saddle": 3.41}, "structures": {"about": "The cells are the host's r²SCAN ones. The atoms are those within 4.5 Å of the guest, in Å from it, as r²SCAN relaxed them. The saddle needn't lie beside the lowest form.", "space_group": "P3_221 (154)", "conventional_cell_ang": [[4.921, 0.0, 0.0], [-2.46, 4.262, 0.0], [0.0, 0.0, 5.416]], "supercell_ang": [[-7.381, 12.785, 0.0], [-7.381, -12.785, 0.0], [0.0, 8.523, 16.249]], "lowest_form": ["C 0.00 0.00 0.00", "O 0.46 1.09 -0.32", "Si -1.64 -0.45 -0.78", "Si 1.15 -0.78 1.25", "O 1.24 0.31 2.44", "O 2.56 -0.93 0.47", "O -2.23 0.92 -1.37", "O -2.55 -1.03 0.43", "O -1.48 -1.55 -1.95", "O 0.64 -2.19 1.83", "O 1.08 0.53 -3.13", "O -1.93 2.22 1.68", "O 2.99 1.02 -1.36", "O 0.44 -3.23 -1.32", "O 0.00 3.52 0.40", "Si 3.51 -0.37 -0.72", "Si 2.05 1.66 -2.52", "Si -0.46 -2.66 -2.54", "O 1.21 2.93 -1.98", "Si 2.09 1.58 2.96", "Si -0.42 -2.71 2.94", "O -1.32 -1.49 3.49", "Si -1.46 3.64 1.05", "O 2.94 2.20 1.73", "Si 1.05 3.96 -0.74", "Si -3.97 -0.67 1.10", "O 0.51 -1.99 -3.64", "O 3.55 -1.48 -1.90", "Si -3.03 1.64 -2.57", "Si -2.86 1.61 2.86", "O -3.80 0.46 2.24", "Si 1.02 -0.61 -4.29"], "highest_saddle": ["C 0.00 0.00 0.00", "O 1.61 0.21 0.04", "O -0.57 -1.41 0.83", "Si 1.16 -0.70 -1.44", "Si -0.91 -0.11 1.91", "O 0.97 -2.28 -1.02", "O -1.84 1.20 1.63", "O 0.37 -0.18 -2.78", "Si 0.10 -2.80 0.23", "O 0.44 0.11 2.78", "O -1.68 2.28 -0.85", "Si 2.48 1.58 0.46", "O -2.12 -0.85 -2.18", "Si -2.64 1.70 0.32", "O 1.47 2.68 1.05", "O 2.70 -0.72 -2.05", "O -3.49 0.49 -0.33", "Si -1.12 -0.37 -3.36", "O -1.93 -0.91 2.97", "O 0.97 -3.33 1.47", "Si -3.57 -0.61 -1.51", "O 3.23 2.16 -0.85", "O 0.33 3.35 -2.15", "O -1.00 -3.86 -0.27", "O 3.53 1.07 1.55", "Si -1.12 3.64 -1.51", "Si 1.38 -0.54 3.92", "O 3.94 -1.49 1.01", "O -1.63 1.03 -3.97", "O 2.85 -0.82 3.29"]}, "notes_on_the_results": {"doubts": ["The r²SCAN search in 72 sites also met a path whose top is at only about 2.5 eV. It isn't counted, since it has a dip that relaxes to a form in which the whole supercell distorts, which may be an effect of its size. The real barrier could be that low.", "The elastic band that sets HSE06's barrier passes through a structure 1.8 eV below both its ends."]}, "warnings_in_any_run_including_those_set_aside": {"cutoff_below_recommended": "The cutoff of 420 eV is below the recommended 500 eV.", "barrier_in_doubt": "The path is highest at an end point, so it has no barrier, to the accuracy of force_tolerance.", "neb_end_point": "The first end point is at least 1.751 eV higher than another geometry on the same side of the energy maximum, so the barrier from this end point is underestimated.", "lost_moment": "An atom or the cell lost its initial magnetic moment."}, "run_times": ["a first look at one charge, with several r²SCAN relaxations side by side, in our DFT code (73 atoms): 166 s on 16 vCPUs (AMD EPYC).", "a stretch of the search, which is many r²SCAN relaxations and elastic bands, in our DFT code, 5 runs (73 to 244 atoms): 686 to 7,279 s each on 16 vCPUs (AMD EPYC).", "r²SCAN single point, in our DFT code, 2 runs (73 atoms): 11 s each on 16 vCPUs (AMD EPYC).", "r²SCAN single point, at the higher cutoff and on the finer mesh, in our DFT code, 6 runs (244 atoms): 41 to 57 s each on 16 vCPUs (AMD EPYC).", "relaxations in r²SCAN and then in HSE06, in our DFT code, 2 runs (73 atoms): 57 to 58 s each on 16 vCPUs (AMD EPYC).", "elastic bands in r²SCAN and then in HSE06, with their ends' relaxations, in our DFT code, 4 runs (73 atoms): 390 to 1,101 s each on 16 vCPUs (AMD EPYC).", "HSE06 single point, in our DFT code (73 atoms): 34 s on 16 vCPUs (AMD EPYC).", "r²SCAN single points that test a closed shell against spin-polarised states, in our DFT code (244 atoms): 171 s on 16 vCPUs (AMD EPYC).", "r²SCAN and HSE06 single points that test a closed shell against spin-polarised states, in our DFT code, 2 runs (73 atoms): 92 to 224 s each on 16 vCPUs (AMD EPYC).", "relaxations in r²SCAN and then in HSE06, in the larger supercell, in our DFT code, 2 runs (244 atoms): 230 to 344 s each on 16 vCPUs (Intel Xeon).", "elastic bands in r²SCAN and then in HSE06, with their ends' relaxations, in the larger supercell, in our DFT code, 4 runs (244 atoms): 2,205 to 5,244 s each on 16 vCPUs (Intel Xeon).", "HSE06 single point, in the larger supercell, in our DFT code (244 atoms): 114 s on 16 vCPUs (Intel Xeon)."]}